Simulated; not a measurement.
{"material": "Ta₂B on β-Ga₂O₃(100)", "family": "contacts to zinc oxide and gallium oxide", "design": {"semiconductor": "beta-Ga2O3", "face": "(100)", "contact": "Ta2B"}, "name": "Ta₂B on β-Ga₂O₃(100)", "semiconductor": "beta-Ga2O3", "semiconductor_face": "(100)", "contact": "Ta2B", "contact_structure": "relaxed from COD 1511330", "contact_space_group": "I4/mcm", "spin": "none, so any magnetic order is left out", "terminating_element": null, "segregated_element": null, "method": "Periodic cells of alternating semiconductor and contact, each with two interfaces and its own orientation of the contact, which takes the strain. The learned potential PET-MAD chose each cell's endings and arrangement. The DFT code then relaxed all but the semiconductor's middle in r²SCAN (PAW, 480 eV). A barrier joins r²SCAN's Fermi level to the bulk's HSE06 band edges through the electrostatic potential in that middle. It and the interface energy are means of the cell's two interfaces. The interface energy is against the bulk semiconductor and the strained contact, whose strain energy is the learned potential's, at the chemical potentials given, which are in the middle of any range that is left free, and against the pure element for any added atoms. That with no reservoir has each cell at the potentials that favour it least, of those that the two crystals allow. A relaxation has settled once its forces are under 0.12 eV/Å and the next step promises under 0.03 eV, or once they are under 0.35 eV/Å and two steps have gained under 0.03 eV.", "check_against_measurements": {"summary": "This method failed its comparison with measurements on such contacts. Against published electron barriers of 28 contacts on ZnO and β-Ga₂O₃, it was 0.57 eV off (root mean square), and 0.28 eV too low on average. The difference between two contacts was 0.75 eV off, which is worse than the 0.25 eV of predicting none, as it makes barriers vary with the metal far more than measured ones do. Compounds and interface energies are unchecked. That comparison came before the search was made to favour stoichiometric faces, and a rerun of most of its cases was still worse than predicting none. The calculated gaps of ZnO and β-Ga₂O₃ are only 2.50 and 4.19 eV, against a measured 3.35 (as quoted in Allen's thesis, University of Canterbury, 2008) and 4.88 (as quoted by Mock et al., Physical Review B 96, 245205, 2017), so hole barriers are probably too low. So these values are this method's, and aren't known to be a real contact's.", "properties": {}}, "notes": ["every interface is clean and at 0 K; the search lets the outer 3 to 4 Å of each crystal mix, which for a reactive metal can take up most or all of the contact, as that may be only 11 Å thick", "the search is short and can miss the lowest arrangement, and the barriers have no image lowering or band bending", "the k-mesh is shifted to leave out the zone's centre, so states at a band's very edge aren't sampled; a negative barrier means that the Fermi level lies in the band, and its size is rough", "in choosing the cells, any more or less O than a stoichiometric face has was priced at whichever end of the semiconductor's range of chemical potentials favours it least"], "caution": "Some of these results are doubtful; see the notes after them.", "electron_barrier_eV": 0.36, "hole_barrier_eV": 3.83, "hse06_band_gap_eV": 4.19, "interface_energy_J_per_m2": -0.01, "interface_energy_with_no_reservoir_J_per_m2": 1.8, "values_are": "means over the cells", "cells_without_a_result": 0, "barrier_standard_error_eV": 0.41, "barrier_standard_error_is": "from the difference between a cell's two interfaces", "chemical_potentials_against_the_elements_eV": {"Ga": -2.61, "O": -1.74, "Ta": -0.44, "B": -0.88}, "cells": [{"contact_face": "(001)", "contact_strains_percent": [5.0, 0.4], "area_angstrom2": 35.3, "formula": "B10Ga34O56Ta25", "electron_barrier_eV": 0.46, "hole_barrier_eV": 3.72, "interface_energy_J_per_m2": -0.69, "rough_electron_barriers_at_the_semiconductors_upper_and_lower_faces_from_the_field_in_its_middle_eV": [-0.48, 1.41], "k_mesh": [6, 4, 1], "largest_force_eV_per_angstrom": 0.184, "relaxation_settled": false, "thickest_mixed_layer_angstrom": 1.3, "contact_atoms": 35, "contact_atoms_over_3.6_angstrom_from_the_semiconductors": 19, "structure_from_the_learned_potential": {"lattice_angstrom": [[0.0, 5.808, 0.0], [-6.077, 0.0, 0.0], [2.818, 1.182, 42.318]], "species": ["Ta", "Ta", "Ta", "Ta", "B", "B", "Ta", "Ta", "Ta", "Ta", "O", "O", "O", "O", "O", "O", "O", "O", "Ga", "Ga", "Ga", "Ga", "O", "O", "O", "O", "Ga", "Ga", "Ga", "Ga", "O", "O", "O", "O", "O", "O", "O", "O", "Ga", "Ga", "Ga", "Ga", "O", "O", "O", "O", "Ga", "Ga", "Ga", "Ga", "O", "O", "O", "O", "O", "O", "O", "O", "Ga", "Ga", "Ga", "Ga", "O", "O", "O", "O", "Ga", "Ga", "Ga", "Ga", "O", "O", "O", "O", "O", "O", "O", "O", "Ga", "Ga", "Ga", "Ga", "O", "O", "O", "O", "Ga", "Ga", "Ga", "Ga", "O", "O", "O", "O", "O", "O", "Ga", "Ga", "Ta", "O", "O", "Ta", "Ta", "Ta", "Ta", "B", "B", "Ta", "Ta", "Ta", "Ta", "B", "B", "Ta", "Ta", "Ta", "Ta", "B", "B", "Ta", "Ta", "Ta", "Ta", "B", "B"], "cartesian_positions_angstrom": [[-1.376, 5.335, -17.121], [-4.313, 0.513, -17.12], [-0.394, 2.342, -17.116], [-3.328, 3.328, -17.116], [-5.39, 4.332, -16.045], [-2.359, 1.429, -15.796], [-1.345, 3.321, -14.671], [-0.376, 0.452, -14.688], [-4.338, 2.414, -14.679], [-3.368, 5.352, -14.677], [-1.53, 5.17, -13.628], [-4.614, 0.549, -13.643], [-0.095, 2.335, -13.612], [-3.187, 3.489, -13.591], [-1.524, 1.674, -11.003], [-4.564, 4.215, -10.973], [-4.55, 1.699, -10.969], [-1.514, 4.19, -10.938], [-3.038, 2.953, -10.712], [-6.076, 2.933, -10.712], [-1.52, 0.045, -10.082], [-4.558, 0.051, -10.082], [-0.0, 0.064, -9.026], [-3.038, 0.058, -9.026], [-3.037, 2.915, -8.814], [-6.076, 2.912, -8.814], [-1.518, 2.95, -7.792], [-4.556, 2.948, -7.792], [-0.0, 5.766, -7.064], [-3.038, 5.765, -7.064], [-4.557, 4.566, -6.953], [-1.518, 4.567, -6.951], [-1.519, 1.346, -6.865], [-4.557, 1.344, -6.865], [-3.038, 0.16, -5.044], [0.001, 0.16, -5.044], [-3.038, 2.77, -4.931], [0.0, 2.77, -4.931], [-1.519, 1.561, -4.864], [-4.557, 1.561, -4.864], [-3.038, 4.38, -4.054], [0.0, 4.38, -4.054], [-1.519, 4.423, -3.02], [-4.557, 4.423, -3.02], [-1.519, 1.426, -2.931], [-4.557, 1.426, -2.931], [0.0, 1.469, -1.897], [-3.038, 1.469, -1.897], [-1.519, 4.288, -1.087], [-4.557, 4.288, -1.087], [0.0, 3.079, -1.02], [-3.038, 3.079, -1.02], [0.0, 5.69, -0.913], [-3.038, 5.69, -0.913], [-1.519, 4.504, 0.913], [-4.557, 4.504, 0.913], [-1.519, 1.308, 1.02], [-4.557, 1.308, 1.02], [0.0, 0.099, 1.087], [-3.038, 0.099, 1.087], [-1.519, 2.918, 1.897], [-4.557, 2.918, 1.897], [0.0, 2.961, 2.931], [-3.038, 2.961, 2.931], [0.0, 5.772, 3.02], [-3.038, 5.772, 3.02], [-4.557, 0.006, 4.054], [-1.519, 0.006, 4.054], [0.0, 2.826, 4.864], [-3.038, 2.826, 4.864], [-4.557, 1.616, 4.931], [-1.519, 1.616, 4.931], [-4.556, 4.237, 5.083], [-1.52, 4.237, 5.084], [-0.001, 3.049, 6.912], [-3.039, 3.04, 6.916], [-3.04, 5.648, 7.035], [-0.002, 5.641, 7.042], [-4.555, 4.441, 7.044], [-1.525, 4.441, 7.046], [-6.074, 1.463, 7.845], [-3.041, 1.456, 7.866], [-1.509, 1.486, 8.926], [-4.568, 1.485, 8.932], [-4.546, 4.327, 9.028], [-1.532, 4.324, 9.033], [0.001, 4.327, 10.007], [-3.042, 4.381, 10.071], [-1.551, 1.444, 10.809], [-4.532, 1.435, 10.825], [-3.04, 0.19, 10.945], [0.006, 2.748, 10.991], [-3.045, 2.805, 11.129], [0.002, 0.05, 11.126], [-1.391, 1.534, 12.774], [-4.705, 1.522, 12.822], [-0.005, 2.995, 13.155], [-3.026, 2.575, 13.285], [-0.055, 5.814, 13.32], [-4.547, 5.309, 14.484], [-1.571, 5.394, 14.569], [-3.063, 4.101, 15.436], [-4.668, 1.314, 15.505], [-0.027, 4.208, 15.589], [-1.459, 1.471, 15.666], [-5.719, 2.525, 17.171], [-2.559, 5.583, 17.256], [-3.572, 1.678, 18.01], [-4.537, 4.503, 17.966], [-1.551, 3.595, 18.002], [-0.51, 0.597, 18.063], [-5.621, 2.592, 19.016], [-2.57, 5.532, 19.2], [-4.625, 0.702, 20.411], [-0.518, 4.512, 20.401], [-1.536, 1.682, 20.414], [-3.626, 3.556, 20.4], [-2.571, 5.514, 21.437], [-5.607, 2.608, 21.843], [-1.598, 3.611, 22.807], [-3.544, 1.61, 22.804], [-4.544, 4.599, 22.805], [-0.6, 0.624, 22.801], [-5.609, 2.609, 23.763], [-2.572, 5.513, 24.321]]}, "structure_relaxed_in_r2scan": {"lattice_angstrom": [[0.0, 5.808, 0.0], [-6.077, 0.0, 0.0], [2.77, 0.835, 42.324]], "species": ["Ta", "Ta", "Ta", "Ta", "B", "B", "Ta", "Ta", "Ta", "Ta", "O", "O", "O", "O", "O", "O", "O", "O", "Ga", "Ga", "Ga", "Ga", "O", "O", "O", "O", "Ga", "Ga", "Ga", "Ga", "O", "O", "O", "O", "O", "O", "O", "O", "Ga", "Ga", "Ga", "Ga", "O", "O", "O", "O", "Ga", "Ga", "Ga", "Ga", "O", "O", "O", "O", "O", "O", "O", "O", "Ga", "Ga", "Ga", "Ga", "O", "O", "O", "O", "Ga", "Ga", "Ga", "Ga", "O", "O", "O", "O", "O", "O", "O", "O", "Ga", "Ga", "Ga", "Ga", "O", "O", "O", "O", "Ga", "Ga", "Ga", "Ga", "O", "O", "O", "O", "O", "O", "Ga", "Ga", "Ta", "O", "O", "Ta", "Ta", "Ta", "Ta", "B", "B", "Ta", "Ta", "Ta", "Ta", "B", "B", "Ta", "Ta", "Ta", "Ta", "B", "B", "Ta", "Ta", "Ta", "Ta", "B", "B"], "cartesian_positions_angstrom": [[-1.096, 5.36, -17.065], [-4.226, 0.544, -17.053], [-0.068, 2.534, -17.052], [-3.196, 3.53, -17.051], [-5.201, 4.446, -15.714], [-2.151, 1.541, -15.954], [-1.096, 3.482, -14.632], [-0.115, 0.516, -14.645], [-4.21, 2.573, -14.651], [-3.225, 5.401, -14.626], [-1.39, 5.309, -13.611], [-4.366, 0.733, -13.601], [0.016, 2.378, -13.524], [-2.964, 3.547, -13.537], [-1.534, 1.677, -10.961], [-4.57, 4.218, -10.965], [-4.556, 1.699, -10.925], [-1.516, 4.186, -10.91], [-3.044, 2.955, -10.719], [-6.081, 2.927, -10.718], [-1.523, 0.041, -10.069], [-4.562, 0.046, -10.069], [-0.004, 0.06, -9.004], [-3.043, 0.049, -9.005], [-3.044, 2.922, -8.81], [-6.084, 2.918, -8.808], [-1.526, 2.952, -7.798], [-4.564, 2.948, -7.801], [-0.005, 5.763, -7.059], [-3.043, 5.762, -7.06], [-4.564, 4.559, -6.936], [-1.525, 4.561, -6.93], [-1.525, 1.347, -6.853], [-4.562, 1.345, -6.854], [-3.039, 0.169, -5.019], [-0.003, 0.17, -5.018], [-3.038, 2.77, -4.931], [0.0, 2.77, -4.931], [-1.519, 1.561, -4.864], [-4.557, 1.561, -4.864], [-3.038, 4.38, -4.054], [0.0, 4.38, -4.054], [-1.519, 4.423, -3.02], [-4.557, 4.423, -3.02], [-1.519, 1.426, -2.931], [-4.557, 1.426, -2.931], [0.0, 1.469, -1.897], [-3.038, 1.469, -1.897], [-1.519, 4.288, -1.087], [-4.557, 4.288, -1.087], [0.0, 3.079, -1.02], [-3.038, 3.079, -1.02], [0.0, 5.69, -0.913], [-3.038, 5.69, -0.913], [-1.519, 4.504, 0.913], [-4.557, 4.504, 0.913], [-1.519, 1.308, 1.02], [-4.557, 1.308, 1.02], [0.0, 0.099, 1.087], [-3.038, 0.099, 1.087], [-1.519, 2.918, 1.897], [-4.557, 2.918, 1.897], [0.0, 2.961, 2.931], [-3.038, 2.961, 2.931], [0.0, 5.772, 3.02], [-3.038, 5.772, 3.02], [-4.557, 0.006, 4.054], [-1.519, 0.006, 4.054], [0.0, 2.826, 4.864], [-3.038, 2.826, 4.864], [-4.557, 1.616, 4.931], [-1.519, 1.616, 4.931], [-4.561, 4.227, 5.053], [-1.516, 4.227, 5.053], [-0.004, 3.058, 6.885], [-3.045, 3.047, 6.877], [-3.042, 5.659, 6.958], [-0.006, 5.659, 6.987], [-4.559, 4.454, 7.038], [-1.527, 4.452, 7.04], [-6.076, 1.466, 7.85], [-3.047, 1.452, 7.837], [-1.528, 1.468, 8.88], [-4.556, 1.466, 8.892], [-4.55, 4.358, 8.987], [-1.526, 4.355, 8.994], [0.003, 4.323, 9.999], [-3.041, 4.418, 10.037], [-1.543, 1.488, 10.792], [-4.542, 1.474, 10.828], [-3.038, 0.229, 10.893], [0.005, 2.686, 10.812], [-3.048, 2.836, 11.061], [0.007, 0.035, 11.118], [-1.387, 1.558, 12.752], [-4.722, 1.529, 12.832], [-0.044, 3.031, 13.416], [-2.99, 2.672, 13.254], [-0.081, 5.834, 13.29], [-4.655, 5.4, 14.58], [-1.607, 5.513, 14.552], [-3.127, 4.154, 15.424], [-4.693, 1.54, 15.434], [-0.144, 4.319, 15.781], [-1.462, 1.455, 15.784], [-5.709, 2.395, 17.163], [-2.256, 5.27, 17.257], [-3.476, 1.37, 17.955], [-4.408, 4.23, 18.031], [-1.441, 3.289, 18.154], [-0.34, 0.413, 18.128], [-5.475, 2.39, 19.326], [-2.393, 5.302, 19.103], [-4.419, 0.418, 20.473], [-0.41, 4.357, 20.483], [-1.441, 1.402, 20.472], [-3.413, 3.375, 20.473], [-2.426, 5.282, 21.865], [-5.449, 2.373, 21.496], [-1.364, 3.311, 22.871], [-3.469, 1.452, 22.872], [-4.481, 4.288, 22.87], [-0.363, 0.476, 22.864], [-5.458, 2.375, 24.335], [-2.42, 5.284, 23.876]]}}, {"contact_face": "(101)", "contact_strains_percent": [5.0, 2.4], "area_angstrom2": 70.6, "formula": "B20Ga62O95Ta44", "electron_barrier_eV": 0.3, "hole_barrier_eV": 3.88, "interface_energy_J_per_m2": 1.22, "rough_electron_barriers_at_the_semiconductors_upper_and_lower_faces_from_the_field_in_its_middle_eV": [0.96, -0.36], "depth_of_the_deepest_atom_whose_bonding_differs_from_the_bulks_angstrom": 3.9, "k_mesh": [4, 2, 1], "largest_force_eV_per_angstrom": 0.09, "relaxation_settled": true, "thickest_mixed_layer_angstrom": 0.8, "contact_atoms": 64, "contact_atoms_over_3.6_angstrom_from_the_semiconductors": 40, "structure_from_the_learned_potential": {"lattice_angstrom": [[-6.077, 0.0, 0.0], [-3.038, -11.616, 0.0], [-1.524, 3.858, 37.085]], "species": ["Ta", "Ta", "Ta", "B", "B", "B", "Ta", "Ta", "Ta", "B", "B", "B", "Ta", "Ta", "Ta", "Ta", "Ta", "Ta", "Ga", "Ga", "O", "Ta", "Ta", "Ga", "O", "O", "O", "O", "O", "O", "O", "Ga", "O", "O", "O", "O", "O", "O", "Ga", "O", "Ga", "Ga", "Ga", "O", "Ga", "Ga", "Ga", "Ga", "O", "O", "O", "O", "O", "O", "O", "O", "Ga", "Ga", "Ga", "Ga", "Ga", "Ga", "O", "O", "Ga", "Ga", "O", "O", "O", "O", "O", "O", "O", "O", "O", "O", "O", "O", "O", "O", "Ga", "Ga", "Ga", "Ga", "Ga", "Ga", "Ga", "Ga", "O", "O", "O", "O", "O", "O", "O", "O", "Ga", "Ga", "Ga", "Ga", "Ga", "Ga", "Ga", "Ga", "O", "O", "O", "O", "O", "O", "O", "O", "O", "O", "O", "O", "O", "O", "O", "O", "Ga", "Ga", "Ga", "Ga", "Ga", "Ga", "Ga", "Ga", "O", "O", "O", "O", "O", "O", "O", "O", "Ga", "Ga", "Ga", "Ga", "Ga", "Ga", "Ga", "Ga", "O", "O", "O", "O", "O", "O", "O", "O", "O", "O", "O", "O", "O", "O", "O", "O", "Ga", "Ga", "Ga", "Ga", "Ga", "Ga", "Ga", "Ga", "O", "O", "O", "O", "O", "O", "O", "Ga", "Ta", "Ta", "Ta", "Ga", "Ta", "Ta", "Ta", "B", "B", "Ta", "Ta", "Ta", "B", "B", "B", "Ta", "Ta", "Ta", "Ta", "Ta", "Ta", "B", "B", "B", "Ta", "Ta", "Ta", "Ta", "Ta", "Ta", "B", "B", "B", "Ta", "Ta", "Ta", "Ta", "Ta", "Ta", "B", "B", "B", "Ta", "Ta", "Ta"], "cartesian_positions_angstrom": [[-0.966, -0.67, -17.415], [-4.035, -4.501, -17.349], [-7.014, -8.376, -17.279], [-5.129, -6.691, -16.85], [-8.084, -10.55, -16.851], [-2.073, -2.813, -16.819], [-7.241, -5.285, -16.722], [-4.174, -1.423, -16.692], [-4.166, -9.144, -16.664], [-5.15, -5.418, -15.562], [-2.01, -1.565, -15.502], [-8.092, -9.339, -15.473], [-3.202, -6.758, -15.338], [-6.152, -2.985, -15.316], [-6.141, -10.971, -15.244], [-3.143, -11.457, -15.011], [-3.156, -3.691, -14.822], [-6.101, -7.441, -14.736], [-7.161, -5.093, -14.063], [-4.284, -9.212, -13.98], [-3.112, -5.546, -13.543], [-4.608, -1.499, -13.385], [-1.598, -1.365, -13.246], [-7.648, -9.736, -13.17], [-3.174, -0.076, -13.144], [-6.024, -8.728, -12.993], [-6.155, -2.786, -12.977], [-6.197, -6.176, -12.959], [-3.093, -2.819, -12.918], [-6.076, -0.151, -12.912], [-3.002, -8.582, -12.772], [-4.499, -5.85, -12.413], [-7.559, -10.067, -11.21], [-4.588, -1.684, -11.119], [-4.563, -4.409, -11.068], [-1.58, -1.55, -11.074], [-4.49, -7.152, -10.991], [-1.536, -4.224, -11.015], [-6.049, -8.662, -10.907], [-4.562, -9.887, -10.946], [-6.127, -2.997, -10.891], [-3.047, -3.012, -10.857], [-3.038, -8.651, -10.854], [-7.56, -7.459, -10.865], [-7.608, -11.641, -10.15], [-7.567, -5.826, -10.067], [-4.576, -11.519, -10.066], [-4.538, -5.79, -9.683], [-3.026, -11.593, -9.1], [-6.12, -11.601, -9.088], [-6.076, -2.927, -8.984], [-3.08, -2.935, -8.964], [-6.054, -8.7, -8.953], [-2.935, -5.714, -8.928], [-6.137, -5.706, -8.924], [-3.027, -8.708, -8.938], [-1.534, -2.905, -7.906], [-7.573, -8.684, -7.892], [-4.548, -8.712, -7.88], [-4.582, -2.881, -7.86], [-6.082, -0.053, -7.079], [-3.053, -0.058, -7.077], [-1.528, -1.268, -7.1], [-4.545, -7.06, -7.084], [-3.002, -5.883, -6.99], [-6.09, -5.88, -6.986], [-4.572, -1.266, -7.04], [-7.581, -7.108, -6.958], [-7.594, -10.276, -6.933], [-4.558, -10.294, -6.935], [-4.558, -4.467, -6.908], [-1.517, -4.452, -6.88], [-3.044, -11.469, -5.093], [-6.076, -11.471, -5.093], [-6.067, -5.657, -5.058], [-3.042, -5.657, -5.061], [-3.038, -8.846, -4.931], [-6.076, -8.846, -4.931], [-6.076, -3.038, -4.931], [-3.038, -3.038, -4.931], [-7.596, -10.055, -4.864], [-4.557, -10.055, -4.864], [-4.557, -4.247, -4.864], [-1.519, -4.247, -4.864], [-6.076, -1.428, -4.054], [-3.038, -1.428, -4.054], [-6.076, -7.236, -4.054], [-3.038, -7.236, -4.054], [-4.557, -1.385, -3.02], [-1.519, -1.385, -3.02], [-4.557, -7.193, -3.02], [-7.596, -7.193, -3.02], [-7.596, -10.19, -2.931], [-4.557, -10.19, -2.931], [-4.557, -4.382, -2.931], [-1.519, -4.382, -2.931], [-6.076, -10.147, -1.897], [-3.038, -10.147, -1.897], [-3.038, -4.339, -1.897], [-6.076, -4.339, -1.897], [-4.557, -1.52, -1.087], [-1.519, -1.52, -1.087], [-4.557, -7.328, -1.087], [-7.596, -7.328, -1.087], [-3.038, -2.729, -1.02], [-6.076, -2.729, -1.02], [-3.038, -8.537, -1.02], [-6.076, -8.537, -1.02], [-3.038, -0.118, -0.913], [-6.076, -0.118, -0.913], [-3.038, -5.926, -0.913], [-6.076, -5.926, -0.913], [-4.557, -1.303, 0.913], [-1.519, -1.303, 0.913], [-4.557, -7.111, 0.913], [-7.596, -7.111, 0.913], [-7.596, -10.308, 1.02], [-4.557, -10.308, 1.02], [-4.557, -4.5, 1.02], [-1.519, -4.5, 1.02], [-6.076, -11.517, 1.087], [-3.038, -11.517, 1.087], [-3.038, -5.709, 1.087], [-6.076, -5.709, 1.087], [-4.557, -2.89, 1.897], [-1.519, -2.89, 1.897], [-4.557, -8.698, 1.897], [-7.596, -8.698, 1.897], [-3.038, -2.847, 2.931], [-6.076, -2.847, 2.931], [-3.038, -8.655, 2.931], [-6.076, -8.655, 2.931], [-3.038, -0.036, 3.02], [-6.076, -0.036, 3.02], [-3.038, -5.844, 3.02], [-6.076, -5.844, 3.02], [-4.557, -11.61, 4.054], [-7.596, -11.61, 4.054], [-1.519, -5.802, 4.054], [-4.557, -5.802, 4.054], [-3.038, -2.982, 4.864], [-6.076, -2.982, 4.864], [-3.038, -8.79, 4.864], [-6.076, -8.79, 4.864], [-1.519, -4.192, 4.931], [-4.557, -4.192, 4.931], [-7.596, -10.0, 4.931], [-4.557, -10.0, 4.931], [-1.523, -1.576, 5.058], [-4.563, -1.573, 5.095], [-7.598, -7.374, 5.113], [-4.55, -7.38, 5.043], [-6.011, -8.583, 6.894], [-3.032, -2.775, 6.884], [-6.09, -2.762, 6.894], [-6.055, -5.978, 7.051], [-3.095, -8.567, 6.926], [-3.067, -0.137, 6.961], [-6.084, -0.139, 6.976], [-3.05, -6.011, 7.102], [-1.535, -1.351, 7.01], [-7.594, -7.221, 7.1], [-4.552, -7.178, 6.96], [-4.569, -1.367, 7.175], [-6.134, -4.318, 7.853], [-2.98, -4.333, 7.846], [-3.105, -10.184, 7.871], [-6.071, -10.189, 7.868], [-4.549, -4.197, 8.799], [-7.633, -10.038, 8.827], [-1.562, -1.458, 8.873], [-1.525, -4.493, 8.983], [-4.582, -10.111, 9.013], [-7.393, -7.439, 9.0], [-4.546, -1.411, 9.152], [-5.719, -6.97, 9.814], [-7.496, -8.886, 10.514], [-1.51, -1.017, 10.625], [-4.605, -4.575, 10.722], [-3.472, -7.033, 10.622], [-7.568, -5.201, 11.024], [-4.674, -1.561, 10.987], [-4.765, -9.535, 11.082], [-6.569, -2.965, 11.377], [-6.642, -10.82, 11.396], [-8.74, -10.938, 12.437], [-2.624, -3.132, 12.451], [-5.696, -7.067, 12.486], [-6.626, -9.468, 12.742], [-6.568, -1.709, 12.779], [-3.574, -5.406, 12.886], [-2.535, -7.873, 13.024], [-2.529, -0.143, 13.126], [-5.588, -3.966, 13.183], [-7.609, -5.54, 14.286], [-4.563, -9.374, 14.265], [-4.551, -1.65, 14.324], [-3.541, -4.104, 14.475], [-6.628, -7.922, 14.496], [-0.512, -0.16, 14.535], [-4.628, -6.296, 14.932], [-7.672, -10.159, 14.909], [-1.581, -2.416, 14.947], [-2.51, -7.754, 16.077], [-2.52, -0.006, 16.094], [-5.545, -3.88, 16.117], [-6.619, -6.052, 16.615], [-3.576, -9.927, 16.582], [-3.585, -2.178, 16.622], [-5.637, -8.508, 16.705], [-5.644, -0.762, 16.729], [-2.595, -4.635, 16.728], [-4.547, -6.207, 17.983], [-7.592, -10.094, 17.961], [-1.524, -2.352, 17.982], [-6.608, -4.826, 18.1], [-3.564, -8.692, 18.062], [-3.577, -0.953, 18.075], [-7.689, -6.971, 18.613], [-4.642, -10.851, 18.591], [-4.648, -3.111, 18.636]]}, "structure_relaxed_in_r2scan": {"lattice_angstrom": [[-6.077, 0.0, 0.0], [-3.038, -11.616, 0.0], [-1.421, 3.757, 37.018]], "species": ["Ta", "Ta", "Ta", "B", "B", "B", "Ta", "Ta", "Ta", "B", "B", "B", "Ta", "Ta", "Ta", "Ta", "Ta", "Ta", "Ga", "Ga", "O", "Ta", "Ta", "Ga", "O", "O", "O", "O", "O", "O", "O", "Ga", "O", "O", "O", "O", "O", "O", "Ga", "O", "Ga", "Ga", "Ga", "O", "Ga", "Ga", "Ga", "Ga", "O", "O", "O", "O", "O", "O", "O", "O", "Ga", "Ga", "Ga", "Ga", "Ga", "Ga", "O", "O", "Ga", "Ga", "O", "O", "O", "O", "O", "O", "O", "O", "O", "O", "O", "O", "O", "O", "Ga", "Ga", "Ga", "Ga", "Ga", "Ga", "Ga", "Ga", "O", "O", "O", "O", "O", "O", "O", "O", "Ga", "Ga", "Ga", "Ga", "Ga", "Ga", "Ga", "Ga", "O", "O", "O", "O", "O", "O", "O", "O", "O", "O", "O", "O", "O", "O", "O", "O", "Ga", "Ga", "Ga", "Ga", "Ga", "Ga", "Ga", "Ga", "O", "O", "O", "O", "O", "O", "O", "O", "Ga", "Ga", "Ga", "Ga", "Ga", "Ga", "Ga", "Ga", "O", "O", "O", "O", "O", "O", "O", "O", "O", "O", "O", "O", "O", "O", "O", "O", "Ga", "Ga", "Ga", "Ga", "Ga", "Ga", "Ga", "Ga", "O", "O", "O", "O", "O", "O", "O", "Ga", "Ta", "Ta", "Ta", "Ga", "Ta", "Ta", "Ta", "B", "B", "Ta", "Ta", "Ta", "B", "B", "B", "Ta", "Ta", "Ta", "Ta", "Ta", "Ta", "B", "B", "B", "Ta", "Ta", "Ta", "Ta", "Ta", "Ta", "B", "B", "B", "Ta", "Ta", "Ta", "Ta", "Ta", "Ta", "B", "B", "B", "Ta", "Ta", "Ta"], "cartesian_positions_angstrom": [[-1.001, -0.659, -17.406], [-4.071, -4.487, -17.31], [-7.063, -8.369, -17.264], [-5.169, -6.674, -16.81], [-8.121, -10.516, -16.821], [-2.116, -2.805, -16.818], [-7.253, -5.281, -16.701], [-4.19, -1.426, -16.687], [-4.18, -9.146, -16.632], [-5.19, -5.365, -15.476], [-2.016, -1.525, -15.472], [-8.085, -9.278, -15.406], [-3.226, -6.734, -15.34], [-6.167, -2.942, -15.318], [-6.152, -10.899, -15.278], [-3.147, -11.464, -14.977], [-3.181, -3.66, -14.791], [-6.156, -7.46, -14.687], [-7.142, -5.08, -14.076], [-4.301, -9.204, -13.949], [-3.061, -5.485, -13.501], [-4.606, -1.464, -13.376], [-1.607, -1.306, -13.23], [-7.619, -9.768, -13.164], [-3.171, -0.059, -13.0], [-6.019, -8.729, -12.89], [-6.166, -2.716, -12.877], [-6.276, -6.159, -12.88], [-3.071, -2.762, -12.859], [-6.07, -0.13, -12.845], [-3.001, -8.669, -12.711], [-4.525, -5.893, -12.496], [-7.552, -10.055, -11.1], [-4.588, -1.671, -11.045], [-4.564, -4.394, -11.082], [-1.582, -1.542, -11.004], [-4.48, -7.148, -11.0], [-1.544, -4.201, -10.93], [-6.051, -8.659, -10.898], [-4.563, -9.88, -10.827], [-6.131, -2.973, -10.898], [-3.053, -2.99, -10.861], [-3.028, -8.669, -10.829], [-7.568, -7.466, -10.771], [-7.604, -11.637, -10.113], [-7.571, -5.816, -10.036], [-4.578, -11.53, -10.031], [-4.538, -5.76, -9.749], [-3.026, -11.596, -9.042], [-6.118, -11.602, -9.025], [-6.074, -2.923, -8.953], [-3.086, -2.931, -8.934], [-6.053, -8.676, -8.901], [-2.964, -5.729, -8.902], [-6.112, -5.723, -8.904], [-3.027, -8.692, -8.883], [-1.536, -2.899, -7.912], [-7.572, -8.672, -7.874], [-4.548, -8.697, -7.859], [-4.585, -2.874, -7.854], [-6.082, -0.057, -7.074], [-3.052, -0.063, -7.068], [-1.528, -1.278, -7.049], [-4.546, -7.07, -6.989], [-3.009, -5.883, -6.989], [-6.083, -5.879, -6.988], [-4.573, -1.271, -6.988], [-7.581, -7.098, -6.918], [-7.594, -10.271, -6.894], [-4.557, -10.288, -6.898], [-4.56, -4.46, -6.874], [-1.518, -4.446, -6.862], [-3.043, -11.464, -5.061], [-6.078, -11.465, -5.06], [-6.071, -5.648, -5.032], [-3.04, -5.648, -5.034], [-3.038, -8.846, -4.931], [-6.076, -8.846, -4.931], [-6.076, -3.038, -4.931], [-3.038, -3.038, -4.931], [-7.596, -10.055, -4.864], [-4.557, -10.055, -4.864], [-4.557, -4.247, -4.864], [-1.519, -4.247, -4.864], [-6.076, -1.428, -4.054], [-3.038, -1.428, -4.054], [-6.076, -7.236, -4.054], [-3.038, -7.236, -4.054], [-4.557, -1.385, -3.02], [-1.519, -1.385, -3.02], [-4.557, -7.193, -3.02], [-7.596, -7.193, -3.02], [-7.596, -10.19, -2.931], [-4.557, -10.19, -2.931], [-4.557, -4.382, -2.931], [-1.519, -4.382, -2.931], [-6.076, -10.147, -1.897], [-3.038, -10.147, -1.897], [-3.038, -4.339, -1.897], [-6.076, -4.339, -1.897], [-4.557, -1.52, -1.087], [-1.519, -1.52, -1.087], [-4.557, -7.328, -1.087], [-7.596, -7.328, -1.087], [-3.038, -2.729, -1.02], [-6.076, -2.729, -1.02], [-3.038, -8.537, -1.02], [-6.076, -8.537, -1.02], [-3.038, -0.118, -0.913], [-6.076, -0.118, -0.913], [-3.038, -5.926, -0.913], [-6.076, -5.926, -0.913], [-4.557, -1.303, 0.913], [-1.519, -1.303, 0.913], [-4.557, -7.111, 0.913], [-7.596, -7.111, 0.913], [-7.596, -10.308, 1.02], [-4.557, -10.308, 1.02], [-4.557, -4.5, 1.02], [-1.519, -4.5, 1.02], [-6.076, -11.517, 1.087], [-3.038, -11.517, 1.087], [-3.038, -5.709, 1.087], [-6.076, -5.709, 1.087], [-4.557, -2.89, 1.897], [-1.519, -2.89, 1.897], [-4.557, -8.698, 1.897], [-7.596, -8.698, 1.897], [-3.038, -2.847, 2.931], [-6.076, -2.847, 2.931], [-3.038, -8.655, 2.931], [-6.076, -8.655, 2.931], [-3.038, -0.036, 3.02], [-6.076, -0.036, 3.02], [-3.038, -5.844, 3.02], [-6.076, -5.844, 3.02], [-4.557, -11.61, 4.054], [-7.596, -11.61, 4.054], [-1.519, -5.802, 4.054], [-4.557, -5.802, 4.054], [-3.038, -2.982, 4.864], [-6.076, -2.982, 4.864], [-3.038, -8.79, 4.864], [-6.076, -8.79, 4.864], [-1.519, -4.192, 4.931], [-4.557, -4.192, 4.931], [-7.596, -10.0, 4.931], [-4.557, -10.0, 4.931], [-1.511, -1.582, 5.018], [-4.554, -1.583, 5.043], [-7.61, -7.397, 5.041], [-4.558, -7.388, 5.044], [-6.072, -8.599, 6.842], [-3.011, -2.76, 6.84], [-6.068, -2.75, 6.85], [-6.118, -5.95, 6.864], [-3.064, -8.573, 6.888], [-3.042, -0.146, 6.932], [-6.046, -0.143, 6.947], [-3.032, -5.999, 6.982], [-1.503, -1.344, 6.982], [-7.602, -7.212, 7.075], [-4.581, -7.167, 7.085], [-4.542, -1.377, 7.181], [-6.114, -4.353, 7.766], [-2.946, -4.352, 7.766], [-3.068, -10.178, 7.837], [-6.048, -10.188, 7.823], [-4.52, -4.222, 8.703], [-7.598, -10.038, 8.806], [-1.521, -1.463, 8.83], [-1.498, -4.514, 8.882], [-4.555, -10.099, 8.965], [-7.402, -7.407, 9.032], [-4.5, -1.438, 9.122], [-5.524, -7.039, 9.606], [-7.44, -8.881, 10.465], [-1.453, -1.159, 10.604], [-4.595, -4.593, 10.63], [-3.417, -7.03, 10.832], [-7.426, -5.322, 10.889], [-4.63, -1.665, 10.966], [-4.697, -9.602, 11.062], [-6.484, -3.113, 11.293], [-6.615, -10.874, 11.327], [-8.664, -11.036, 12.409], [-2.528, -3.26, 12.418], [-5.665, -7.109, 12.435], [-6.56, -9.572, 12.676], [-6.491, -1.852, 12.747], [-3.532, -5.522, 12.83], [-2.438, -7.966, 13.064], [-2.47, -0.195, 13.054], [-5.508, -4.05, 13.16], [-7.547, -5.602, 14.248], [-4.522, -9.428, 14.234], [-4.501, -1.711, 14.286], [-3.482, -4.132, 14.487], [-6.529, -7.914, 14.538], [-0.457, -0.171, 14.56], [-4.54, -6.355, 14.89], [-7.564, -10.213, 14.87], [-1.511, -2.472, 14.922], [-2.463, -7.842, 16.053], [-2.486, -0.098, 16.064], [-5.492, -3.972, 16.08], [-6.556, -6.184, 16.522], [-3.511, -10.07, 16.481], [-3.526, -2.298, 16.551], [-5.553, -8.6, 16.68], [-5.572, -0.854, 16.698], [-2.53, -4.723, 16.698], [-4.486, -6.287, 17.934], [-7.532, -10.173, 17.902], [-1.473, -2.422, 17.929], [-6.536, -4.866, 18.111], [-3.481, -8.735, 18.066], [-3.512, -1.006, 18.065], [-7.615, -7.055, 18.564], [-4.572, -10.934, 18.535], [-4.576, -3.188, 18.601]]}}, {"contact_face": "(100)", "contact_strains_percent": [0.4, -6.3], "area_angstrom2": 52.9, "formula": "B16Ga50O83Ta36", "electron_barrier_eV": 0.32, "hole_barrier_eV": 3.87, "interface_energy_J_per_m2": -0.57, "rough_electron_barriers_at_the_semiconductors_upper_and_lower_faces_from_the_field_in_its_middle_eV": [0.71, -0.08], "k_mesh": [6, 4, 1], "largest_force_eV_per_angstrom": 0.083, "relaxation_settled": true, "thickest_mixed_layer_angstrom": 1.4, "contact_atoms": 52, "contact_atoms_over_3.6_angstrom_from_the_semiconductors": 27, "structure_from_the_learned_potential": {"lattice_angstrom": [[0.0, 5.808, 0.0], [-9.115, 0.0, 0.0], [2.218, -2.361, 40.068]], "species": ["Ta", "Ta", "Ta", "Ta", "Ta", "Ta", "Ta", "Ta", "B", "B", "B", "B", "O", "Ta", "O", "Ta", "O", "Ga", "Ta", "O", "O", "O", "O", "O", "O", "O", "O", "Ga", "O", "Ga", "Ga", "Ga", "Ga", "Ga", "O", "O", "O", "O", "O", "O", "Ga", "Ga", "Ga", "Ga", "Ga", "Ga", "O", "O", "O", "O", "O", "O", "O", "O", "O", "O", "O", "O", "Ga", "Ga", "Ga", "Ga", "Ga", "Ga", "O", "O", "O", "O", "O", "O", "Ga", "Ga", "Ga", "Ga", "Ga", "Ga", "O", "O", "O", "O", "O", "O", "O", "O", "O", "O", "O", "O", "Ga", "Ga", "Ga", "Ga", "Ga", "Ga", "O", "O", "O", "O", "O", "O", "Ga", "Ga", "Ga", "Ga", "Ga", "Ga", "O", "O", "O", "O", "O", "O", "O", "O", "O", "O", "O", "O", "Ga", "Ga", "Ga", "Ga", "Ga", "Ga", "O", "O", "O", "O", "O", "O", "Ga", "Ga", "Ga", "Ga", "O", "Ga", "Ga", "O", "O", "O", "O", "O", "O", "O", "O", "Ta", "Ga", "O", "O", "Ta", "Ta", "Ta", "Ta", "Ta", "Ta", "Ta", "Ta", "B", "B", "B", "B", "Ta", "Ta", "Ta", "Ta", "Ta", "Ta", "Ta", "Ta", "B", "B", "B", "B", "Ta", "Ta", "Ta", "Ta", "Ta", "Ta", "Ta", "Ta", "B", "B", "B", "B"], "cartesian_positions_angstrom": [[-4.116, 0.987, -16.486], [-8.693, 0.973, -16.47], [-6.397, 4.779, -16.332], [-1.842, 4.788, -16.316], [-4.067, 3.608, -15.358], [-8.715, 3.646, -15.26], [-6.417, 1.866, -15.186], [-1.831, 1.832, -14.941], [-3.256, 5.736, -14.752], [-5.0, 5.681, -14.719], [-7.8, 5.684, -14.643], [-0.427, 5.762, -14.632], [-0.583, 3.091, -13.461], [-6.342, 4.647, -13.344], [-3.155, 2.843, -13.396], [-1.977, 4.618, -13.296], [-0.821, 0.554, -13.31], [-8.186, 1.537, -13.197], [-4.343, 1.157, -13.02], [-5.795, 2.741, -12.989], [-3.116, 5.763, -12.104], [-5.851, 0.148, -12.049], [-7.826, 1.639, -11.231], [-7.576, 4.18, -11.158], [-1.442, 4.299, -11.109], [-4.449, 1.706, -10.924], [-1.529, 1.813, -10.895], [-6.03, 2.919, -10.787], [-4.523, 4.094, -10.783], [-0.036, 3.007, -10.718], [-3.001, 2.982, -10.598], [-7.581, 0.017, -10.174], [-4.548, -0.013, -10.089], [-1.55, 0.139, -10.103], [-9.096, 0.039, -9.116], [-6.108, 0.092, -9.096], [-3.029, 0.049, -9.027], [-6.123, 2.86, -8.906], [-9.1, 2.952, -8.853], [-3.006, 2.926, -8.752], [-4.593, 2.944, -7.827], [-7.591, 2.953, -7.798], [-1.481, 2.956, -7.743], [-9.104, -0.029, -7.068], [-6.083, -0.019, -7.071], [-3.043, 5.761, -7.062], [-4.587, 4.577, -7.043], [-7.587, 4.58, -7.009], [-1.498, 4.587, -6.973], [-4.576, 1.347, -6.911], [-7.602, 1.349, -6.903], [-1.491, 1.336, -6.892], [-3.048, 0.153, -5.086], [0.01, 0.158, -5.069], [-6.076, 0.156, -5.077], [-3.038, 2.77, -4.931], [0.0, 2.77, -4.931], [-6.076, 2.77, -4.931], [-1.519, 1.561, -4.864], [-7.596, 1.561, -4.864], [-4.557, 1.561, -4.864], [-3.038, 4.38, -4.054], [0.0, 4.38, -4.054], [-6.076, 4.38, -4.054], [-1.519, 4.423, -3.02], [-7.596, 4.423, -3.02], [-4.557, 4.423, -3.02], [-1.519, 1.426, -2.931], [-7.596, 1.426, -2.931], [-4.557, 1.426, -2.931], [0.0, 1.469, -1.897], [-6.076, 1.469, -1.897], [-3.038, 1.469, -1.897], [-1.519, 4.288, -1.087], [-7.596, 4.288, -1.087], [-4.557, 4.288, -1.087], [0.0, 3.079, -1.02], [-6.076, 3.079, -1.02], [-3.038, 3.079, -1.02], [0.0, 5.69, -0.913], [-6.076, 5.69, -0.913], [-3.038, 5.69, -0.913], [-1.519, 4.504, 0.913], [-7.596, 4.504, 0.913], [-4.557, 4.504, 0.913], [-1.519, 1.308, 1.02], [-7.596, 1.308, 1.02], [-4.557, 1.308, 1.02], [0.0, 0.099, 1.087], [-6.076, 0.099, 1.087], [-3.038, 0.099, 1.087], [-1.519, 2.918, 1.897], [-7.596, 2.918, 1.897], [-4.557, 2.918, 1.897], [0.0, 2.961, 2.931], [-6.076, 2.961, 2.931], [-3.038, 2.961, 2.931], [0.0, 5.772, 3.02], [-6.076, 5.772, 3.02], [-3.038, 5.772, 3.02], [-7.596, 0.006, 4.054], [-4.557, 0.006, 4.054], [-1.519, 0.006, 4.054], [0.0, 2.826, 4.864], [-6.076, 2.826, 4.864], [-3.038, 2.826, 4.864], [-7.596, 1.616, 4.931], [-4.557, 1.616, 4.931], [-1.519, 1.616, 4.931], [-7.579, 4.238, 5.079], [-4.574, 4.238, 5.074], [-1.52, 4.235, 5.066], [-3.05, 3.051, 6.875], [-9.11, 3.044, 6.884], [-6.069, 3.032, 6.928], [-3.054, 5.645, 7.004], [-9.108, 5.635, 7.002], [-6.066, 5.646, 7.1], [-1.523, 4.446, 7.031], [-7.588, 4.434, 7.055], [-4.56, 4.434, 7.049], [-3.066, 1.464, 7.812], [-9.103, 1.451, 7.818], [-6.078, 1.467, 7.938], [-1.537, 1.487, 8.835], [-7.633, 1.491, 8.937], [-4.518, 1.561, 8.962], [-1.532, 4.289, 8.983], [-7.603, 4.276, 9.031], [-4.513, 4.315, 9.051], [-0.024, 4.216, 10.028], [-6.067, 4.386, 10.006], [-2.997, 4.401, 10.052], [-1.491, 1.387, 10.704], [-6.1, 0.227, 10.808], [-7.753, 1.219, 10.851], [-4.56, 1.352, 10.87], [-0.116, 0.023, 10.944], [-3.006, 0.226, 10.976], [-0.053, 2.633, 10.988], [-5.987, 2.841, 11.095], [-2.828, 2.905, 11.238], [-7.662, 1.454, 12.82], [-4.591, 1.69, 12.862], [-6.168, 4.673, 13.075], [-6.257, 2.781, 13.116], [-2.383, 3.486, 13.079], [-1.632, 1.468, 13.934], [-7.687, 3.219, 14.525], [-8.709, 1.3, 14.769], [-4.218, 1.294, 14.785], [-6.433, 5.438, 14.85], [-1.91, 5.364, 14.91], [-4.197, 4.293, 15.878], [-8.75, 4.323, 15.872], [-1.908, 2.357, 15.884], [-6.429, 2.316, 16.018], [-0.605, 0.481, 16.828], [-7.818, 0.477, 16.835], [-3.196, 0.452, 16.838], [-5.121, 0.448, 16.85], [-6.468, 4.371, 17.787], [-1.91, 4.351, 17.779], [-4.169, 2.432, 17.853], [-8.757, 2.449, 17.85], [-8.751, 5.293, 18.844], [-4.181, 5.286, 18.853], [-6.465, 1.38, 18.78], [-1.905, 1.384, 18.78], [-0.945, 3.368, 19.797], [-5.509, 3.364, 19.799], [-7.425, 3.365, 19.801], [-2.863, 3.365, 19.798], [-1.908, 5.354, 20.8], [-6.464, 5.357, 20.81], [-8.74, 1.448, 20.761], [-4.188, 1.448, 20.76], [-1.905, 2.376, 21.792], [-6.466, 2.374, 21.818], [-8.742, 4.304, 21.746], [-4.186, 4.298, 21.735], [-3.252, 0.467, 22.783], [-7.807, 0.461, 22.788], [-0.551, 0.466, 22.776], [-5.123, 0.464, 22.79]]}, "structure_relaxed_in_r2scan": {"lattice_angstrom": [[0.0, 5.808, 0.0], [-9.115, 0.0, 0.0], [2.286, -2.355, 40.065]], "species": ["Ta", "Ta", "Ta", "Ta", "Ta", "Ta", "Ta", "Ta", "B", "B", "B", "B", "O", "Ta", "O", "Ta", "O", "Ga", "Ta", "O", "O", "O", "O", "O", "O", "O", "O", "Ga", "O", "Ga", "Ga", "Ga", "Ga", "Ga", "O", "O", "O", "O", "O", "O", "Ga", "Ga", "Ga", "Ga", "Ga", "Ga", "O", "O", "O", "O", "O", "O", "O", "O", "O", "O", "O", "O", "Ga", "Ga", "Ga", "Ga", "Ga", "Ga", "O", "O", "O", "O", "O", "O", "Ga", "Ga", "Ga", "Ga", "Ga", "Ga", "O", "O", "O", "O", "O", "O", "O", "O", "O", "O", "O", "O", "Ga", "Ga", "Ga", "Ga", "Ga", "Ga", "O", "O", "O", "O", "O", "O", "Ga", "Ga", "Ga", "Ga", "Ga", "Ga", "O", "O", "O", "O", "O", "O", "O", "O", "O", "O", "O", "O", "Ga", "Ga", "Ga", "Ga", "Ga", "Ga", "O", "O", "O", "O", "O", "O", "Ga", "Ga", "Ga", "Ga", "O", "Ga", "Ga", "O", "O", "O", "O", "O", "O", "O", "O", "Ta", "Ga", "O", "O", "Ta", "Ta", "Ta", "Ta", "Ta", "Ta", "Ta", "Ta", "B", "B", "B", "B", "Ta", "Ta", "Ta", "Ta", "Ta", "Ta", "Ta", "Ta", "B", "B", "B", "B", "Ta", "Ta", "Ta", "Ta", "Ta", "Ta", "Ta", "Ta", "B", "B", "B", "B"], "cartesian_positions_angstrom": [[-4.128, 1.008, -16.432], [-8.713, 0.985, -16.435], [-6.402, 4.789, -16.295], [-1.861, 4.822, -16.267], [-4.088, 3.625, -15.337], [-8.726, 3.661, -15.255], [-6.438, 1.867, -15.178], [-1.859, 1.862, -14.881], [-3.275, 5.776, -14.688], [-5.011, 5.708, -14.668], [-7.795, 5.696, -14.623], [-0.435, 5.78, -14.584], [-0.623, 3.105, -13.444], [-6.352, 4.645, -13.337], [-3.163, 2.864, -13.294], [-2.016, 4.642, -13.26], [-0.802, 0.538, -13.252], [-8.16, 1.58, -13.174], [-4.374, 1.2, -12.972], [-5.819, 2.766, -12.791], [-3.117, 5.789, -12.042], [-5.834, 0.107, -11.976], [-7.844, 1.637, -11.178], [-7.6, 4.177, -11.062], [-1.443, 4.296, -11.038], [-4.44, 1.715, -10.854], [-1.517, 1.818, -10.823], [-6.024, 2.933, -10.781], [-4.503, 4.082, -10.666], [-0.031, 3.011, -10.675], [-2.988, 2.98, -10.566], [-7.581, 0.031, -10.157], [-4.555, -0.002, -10.109], [-1.564, 0.134, -10.088], [-9.102, 0.053, -9.07], [-6.108, 0.085, -9.052], [-3.038, 0.057, -8.989], [-6.125, 2.857, -8.874], [-9.102, 2.965, -8.798], [-2.993, 2.931, -8.707], [-4.592, 2.953, -7.83], [-7.585, 2.962, -7.779], [-1.478, 2.962, -7.712], [-9.104, -0.029, -7.078], [-6.08, -0.018, -7.08], [-3.047, 5.759, -7.064], [-4.588, 4.569, -6.986], [-7.586, 4.581, -6.957], [-1.499, 4.59, -6.916], [-4.576, 1.355, -6.878], [-7.602, 1.354, -6.868], [-1.493, 1.337, -6.852], [-3.051, 0.161, -5.052], [0.011, 0.166, -5.034], [-6.074, 0.165, -5.044], [-3.038, 2.77, -4.931], [0.0, 2.77, -4.931], [-6.076, 2.77, -4.931], [-1.519, 1.561, -4.864], [-7.596, 1.561, -4.864], [-4.557, 1.561, -4.864], [-3.038, 4.38, -4.054], [0.0, 4.38, -4.054], [-6.076, 4.38, -4.054], [-1.519, 4.423, -3.02], [-7.596, 4.423, -3.02], [-4.557, 4.423, -3.02], [-1.519, 1.426, -2.931], [-7.596, 1.426, -2.931], [-4.557, 1.426, -2.931], [0.0, 1.469, -1.897], [-6.076, 1.469, -1.897], [-3.038, 1.469, -1.897], [-1.519, 4.288, -1.087], [-7.596, 4.288, -1.087], [-4.557, 4.288, -1.087], [0.0, 3.079, -1.02], [-6.076, 3.079, -1.02], [-3.038, 3.079, -1.02], [0.0, 5.69, -0.913], [-6.076, 5.69, -0.913], [-3.038, 5.69, -0.913], [-1.519, 4.504, 0.913], [-7.596, 4.504, 0.913], [-4.557, 4.504, 0.913], [-1.519, 1.308, 1.02], [-7.596, 1.308, 1.02], [-4.557, 1.308, 1.02], [0.0, 0.099, 1.087], [-6.076, 0.099, 1.087], [-3.038, 0.099, 1.087], [-1.519, 2.918, 1.897], [-7.596, 2.918, 1.897], [-4.557, 2.918, 1.897], [0.0, 2.961, 2.931], [-6.076, 2.961, 2.931], [-3.038, 2.961, 2.931], [0.0, 5.772, 3.02], [-6.076, 5.772, 3.02], [-3.038, 5.772, 3.02], [-7.596, 0.006, 4.054], [-4.557, 0.006, 4.054], [-1.519, 0.006, 4.054], [0.0, 2.826, 4.864], [-6.076, 2.826, 4.864], [-3.038, 2.826, 4.864], [-7.596, 1.616, 4.931], [-4.557, 1.616, 4.931], [-1.519, 1.616, 4.931], [-7.584, 4.227, 5.037], [-4.575, 4.226, 5.032], [-1.519, 4.224, 5.028], [-3.052, 3.046, 6.843], [-9.108, 3.041, 6.856], [-6.079, 3.031, 6.888], [-3.058, 5.645, 6.925], [-9.104, 5.633, 6.944], [-6.076, 5.655, 7.021], [-1.527, 4.448, 7.03], [-7.588, 4.433, 7.055], [-4.566, 4.435, 7.048], [-3.075, 1.447, 7.792], [-9.099, 1.44, 7.805], [-6.08, 1.458, 7.924], [-1.536, 1.448, 8.776], [-7.63, 1.488, 8.904], [-4.529, 1.54, 8.906], [-1.538, 4.293, 8.946], [-7.593, 4.303, 9.006], [-4.533, 4.332, 8.996], [-0.029, 4.236, 10.006], [-6.058, 4.439, 10.013], [-3.018, 4.331, 10.043], [-1.53, 1.366, 10.659], [-6.076, 0.292, 10.786], [-7.751, 1.258, 10.856], [-4.49, 1.428, 10.874], [-0.106, 0.044, 10.901], [-3.019, 0.16, 10.922], [-0.077, 2.632, 10.908], [-5.98, 2.893, 11.076], [-2.927, 2.745, 11.037], [-7.669, 1.538, 12.79], [-4.597, 1.732, 12.899], [-6.242, 4.694, 13.111], [-6.251, 2.812, 13.113], [-2.066, 3.447, 13.268], [-1.564, 1.606, 13.861], [-7.68, 3.174, 14.561], [-8.665, 1.32, 14.805], [-4.174, 1.336, 14.82], [-6.38, 5.5, 14.898], [-1.845, 5.504, 14.974], [-4.111, 4.333, 15.904], [-8.694, 4.359, 15.885], [-1.859, 2.351, 16.004], [-6.391, 2.355, 16.035], [-0.55, 0.487, 16.891], [-7.75, 0.502, 16.861], [-3.165, 0.477, 16.9], [-5.074, 0.485, 16.896], [-6.408, 4.407, 17.81], [-1.857, 4.414, 17.801], [-4.124, 2.485, 17.892], [-8.694, 2.492, 17.882], [-8.681, 5.304, 18.899], [-4.129, 5.311, 18.9], [-6.412, 1.406, 18.82], [-1.852, 1.42, 18.811], [-0.888, 3.407, 19.831], [-5.449, 3.404, 19.836], [-7.369, 3.402, 19.841], [-2.813, 3.404, 19.833], [-1.847, 5.396, 20.845], [-6.412, 5.398, 20.861], [-8.689, 1.499, 20.767], [-4.131, 1.487, 20.769], [-1.849, 2.402, 21.83], [-6.404, 2.393, 21.865], [-8.691, 4.306, 21.762], [-4.126, 4.314, 21.767], [-3.182, 0.505, 22.8], [-7.768, 0.491, 22.822], [-0.502, 0.504, 22.784], [-5.071, 0.496, 22.819]]}}], "notes_on_the_results": {"notes": ["in cells 1, 2 and 3 one or more of the contact's atoms have at least four O neighbours, as in their oxide, which the mixed layer's thickness can miss; the barrier is that of this reacted interface", "in cells 1 and 3 the two interfaces together hold much more O than the semiconductor's formula gives, as the search could add and remove atoms; a real contact with less O to draw on could have another barrier", "the relaxation of cell 1 stopped before it had settled, so those values aren't a fully relaxed interface's", "at electron barriers under 0.31 eV the Fermi level is inside r²SCAN's own conduction band, whose electrons may hold the barrier up", "a negative interface energy may mean that the two crystals gain by reacting, or may come from where a free chemical potential was put in its range. The barrier is that of the arrangements found, and another search could give a different one", "the search could add or remove atoms at the chemical potentials given, as if from a reservoir, and the interface energy includes what that gained; had the two crystals been their only source, with pure elements left over, the same cells would give 1.80 J/m², or less if those elements reacted in turn", "the valence edge is the highest level on the k-mesh, without spin–orbit coupling, so the gap and the hole barrier may be a little over this method's converged values"]}, "run_times": ["structure search with the learned potential PET-MAD, 4 runs (125 to 229 atoms): 661 to 1,514 s each on 16 vCPUs (AMD EPYC, Intel Xeon).", "r²SCAN relaxation, 3 runs (125 to 221 atoms): 360 to 638 s each on 16 vCPUs (AMD EPYC).", "r²SCAN single point (125 atoms): 331 s on 16 vCPUs (AMD EPYC).", "r²SCAN single point, 2 runs (185 to 221 atoms): 278 to 307 s each on 16 vCPUs (AMD EPYC, Intel Xeon)."]}